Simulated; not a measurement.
{"property": "adsorption energy", "adsorbate": "CoCp(CO)2", "adsorbate_name": "dicarbonyl(cyclopentadienyl)cobalt", "adsorbate_formula": "C7H5CoO2", "surface": "bare W(110)", "series": ["Adsorption of compounds of Co on bare W(110), changing the ligands", "Adsorption of CoCp(CO)2 on the close-packed faces of bare metals, changing the metal", "Adsorption of CoCp(CO)2 on the metals, nitrides and oxides that meet in selective deposition, changing the surface"], "definition": "The energy of the slab with one adsorbate, less those of the relaxed clean slab and the free adsorbate, so that a negative one means binding. It has no zero-point, thermal or spin–orbit term.", "method": "Plane-wave PAW DFT, with a dipole correction and Gaussian smearing of 0.2 eV, extrapolated to none. r²SCAN+rVV10 relaxed the slabs at a cutoff of 570 eV with a Γ-centred 3×3 mesh. rev-vdW-DF2 and vdW-DF2 each relaxed the lowest structure and its references again, with no search of its own (so a looser form may be lower in it) and with the slab scaled to its own lattice, at 510 eV (570 for vdW-DF2). The free adsorbate is in a box, at Γ with 0.01 eV of smearing, relaxed from a conformer that the learned potential OrbMol chose. The DFT code's cutoffs are the middle of a smooth edge, and its single points have its search for lower electronic states. The slab's runs have no spin, and that with the adsorbate was tested for a magnetic state.", "slab": "The slab was cut from the bulk crystal, with 4 atomic layers. The lowest 2 are held at the bulk's places. Its cell has 64 W, and one adsorbate on one side, which is 0.88 per nm².", "search": "The learned potential PET-MAD with D3 and another learned potential proposed poses from 240 starts and 48 further moves. DFT took a few steps in 17 trials, and went on to relax 7. The search was for the whole molecule, and didn't look for its reactions, whose products may lie much lower. A further search with PET-MAD, from 80 more starts, let the molecule's ligands slip on its metal, and DFT's trials include its best whole poses. Starts were put in contact, so a barrier may lie between the gas and a structure here.", "known_errors": "Against 16 measured energies of NH₃ and small organic molecules on Cu, Ag, Au and Pt, r²SCAN+rVV10 failed our check. It missed them by 0.22 eV on average (31% of their mean), always binding too strongly, and changes between like cases by 0.22 eV (42%). The other methods' errors in the energies were 11% in rev-vdW-DF2, 34% in vdW-DF2 and 55% in RPBE (4 cases). None of those adsorbates had Co. Against the RPA on its own structures, on Cu, Ru, Mo and TiN, r²SCAN+rVV10 bound molecules more strongly by 0.42 eV on average (44%, in 38 cases), and atoms and radicals by 0.45 eV (12%, in 17). rev-vdW-DF2 did so by 21% and 13%. In 70 random cases, two searches that were at least as thorough as this one differed by over 0.05 eV in five (by up to 1.2 eV, or about 50%), and in a sixth only one of them found a minimum with the molecule whole. So a lower structure is missed in a few per cent or more. In 25 cases, 1.3 to 2 times the area moved the energy by 0.02 eV on average (1%), and 0.19 at most. On ten metallic faces two more held layers moved CO's and O's energies by 0.06 eV on average (2%), and by 0.13 at most.", "adsorption_energy_eV": {"r²SCAN+rVV10": -4.7, "rev-vdW-DF2": -4.15, "vdW-DF2": -2.02}, "agreement": "The 3 functionals agree on the sign. They span 2.68 eV, or 57% of r²SCAN+rVV10's value.", "lower_product_from_another_start": {"about": "So in r²SCAN+rVV10 the whole adsorbate is at best metastable. The barrier to this wasn't calculated and may be high, and other products may lie lower.", "binding": "It is split into C6H5CoO (bonded to the surface's W) and CO (bonded to the surface's W). Within the adsorbate 1 Co–C bond opened.", "energy_from_the_same_zero_eV": {"r²SCAN+rVV10": -5.15, "rev-vdW-DF2": -4.62, "vdW-DF2": -3.05}}, "log10_of_the_desorption_rate_per_s": {"about": "Only an estimate, which takes the binding energy for the barrier. Its prefactor of 1e16 per second is assumed, and could be off by two or three powers of ten. Each 0.1 eV of error in the energy is about another, and r²SCAN+rVV10 mostly binds too strongly, so the true rate is probably higher, and may lie outside the range. A reaction may come first.", "150 °C": {"r²SCAN+rVV10": -40, "range_over_the_functionals": [-40, -8]}, "300 °C": {"r²SCAN+rVV10": -25, "range_over_the_functionals": [-25, -2]}}, "in_r²SCAN+rVV10": {"geometry": {"about": "A bond here is a distance within 0.4 Å of the sum of two covalent radii, or 0.3 Å with H.", "binding": "2 of its C are each bonded to 3 W of the surface; its Co is bonded to 1 W of the surface; 2 of its O are each bonded to 2 W of the surface.", "bonds_to_the_surface": {"adsorbate C (which had bonds to 1 Co and 1 O) to surface W": {"ang": [2.1, 2.1, 2.19, 2.19, 2.25, 2.26], "bond_index_ICOBI": [0.61, 0.61, 0.39, 0.39, 0.46, 0.45]}, "adsorbate Co (which had bonds to 7 C) to surface W": {"ang": [2.6], "bond_index_ICOBI": [0.19]}, "adsorbate O (which had bonds to 1 C) to surface W": {"ang": [2.15, 2.15, 2.31, 2.31], "bond_index_ICOBI": [0.36, 0.36, 0.3, 0.3]}}, "height_of_its_lowest_C_over_the_outermost_W_ang": 1.3, "its_most_changed_bonds_free_and_adsorbed_ang": {"C–O": [[1.15, 1.375], [1.15, 1.375]], "Co–C": [[1.714, 1.916], [1.716, 1.915], [2.052, 2.091], [2.092, 2.068]], "C–C": [[1.441, 1.423], [1.405, 1.422], [1.415, 1.428], [1.437, 1.428]]}, "largest_move_in_the_slab_but_for_H_ang": {"W": 0.12}, "shortest_distance_to_its_periodic_images_ang": 5.63}, "parts_of_the_energy_eV": {"straining_the_slab": 0.52, "straining_the_adsorbate": 5.31, "between_its_periodic_images_without_the_slab": -0.01, "joining_the_two_in_those_shapes": -10.52}, "rVV10's_term_within_the_whole_eV": -0.91, "bader_charges_e": {"net_on_the_adsorbate's_atoms": -2.44, "at_its_closest_bonds_before_and_after": {"adsorbate Co (which had bonds to 7 C)": [0.67, 0.53], "adsorbate C (which had bonds to 1 Co and 1 O)": [0.97, -0.32], "adsorbate O (which had bonds to 1 C)": [-1.19, -1.13], "surface W": [-0.06, 0.42]}}, "dipole_of_the_free_adsorbate_debye": 3.1, "work_function_clean_and_covered_eV": [4.99, 4.1], "d_band_centre_of_the_clean_site_from_the_fermi_level_eV": {"W": 0.0}, "other_relaxed_structures": [{"binding": "2 of its C are each bonded to 3 W of the surface; its Co is bonded to 2 W of the surface; 1 of its O is bonded to 1 W of the surface; 1 of its O is bonded to 2 W of the surface.", "closest_bonds": ["adsorbate C (which had bonds to 1 Co and 1 O) to surface W, 2.05 Å", "adsorbate Co (which had bonds to 7 C) to surface W, 2.64 Å"], "energy_from_the_same_zero_eV": -4.68}, {"binding": "2 of its C are each bonded to 3 W of the surface; 1 of its O is bonded to 2 W of the surface; 1 of its O is bonded to 1 W of the surface.", "closest_bonds": ["adsorbate C (which had bonds to 1 Co and 1 O) to surface W, 2.06 Å", "adsorbate C (which had bonds to 1 Co and 1 O) to surface W, 2.14 Å"], "energy_from_the_same_zero_eV": -4.65}], "structure": {"about": "In Å, from the slab's nearest atom, with z along the outward normal.", "cell_ang": [[10.951, 0.0, 0.0], [-3.65, 10.325, 0.0], [0.0, 0.0, 28.0]], "adsorbate": ["Co -1.05 0.73 2.26", "C -2.65 0.98 3.59", "C -1.84 -0.12 3.97", "C -0.52 0.35 4.23", "C -0.51 1.75 3.98", "C -1.83 2.15 3.59", "H -3.70 0.94 3.33", "H -2.16 -1.15 4.02", "H 0.33 -0.25 4.51", "H 0.35 2.40 4.04", "H -2.14 3.15 3.34", "C -1.16 -0.99 1.44", "O -0.71 -2.21 1.88", "C 0.53 1.44 1.44", "O 1.84 1.41 1.88"], "nearest_atoms_of_the_slab": ["W 0.00 0.00 0.00", "W 1.80 2.66 0.14", "W -1.90 -2.59 0.13", "W -0.93 2.63 0.21", "W -2.79 0.00 0.21", "W 0.86 -2.60 0.23", "W 2.74 0.06 0.23", "W -0.94 -5.19 0.10", "W 4.57 2.61 0.10", "W -0.97 -1.30 -2.09", "W 0.91 1.35 -2.09", "W -3.66 2.59 0.13", "W -5.51 0.04 0.12", "W -1.87 5.18 0.12"]}}, "as_the_other_functionals_relaxed_it": {"rev-vdW-DF2": {"lattice_longer_by_percent": 0.3, "bond_from_its_C_to_W_ang": 2.1}, "vdW-DF2": {"lattice_longer_by_percent": 2.7, "bond_from_its_C_to_W_ang": 2.15}}, "orbital_levels_from_the_vacuum_eV": {"about": "An empty level within 1.2 eV of the vacuum is left out.", "r²SCAN+rVV10": {"free_adsorbate": {"highest_filled": -5.24, "lowest_empty": -2.22}}}, "runs_below": "They are those on the slab with its adsorbate, and any that ran out of memory. The references' had like inputs, and are left out with their warnings. The first steps were stopped after six on purpose, which the DFT code can call a failure.", "run_times": ["relaxations with a learned potential, and not DFT (79 atoms): 47 s on one shared H100.", "search for poses with the learned potential PET-MAD-S 1.6.0 and D3, 2 runs (79 atoms): 1,090 to 1,146 s each on 16 vCPUs (AMD EPYC).", "r²SCAN+rVV10 first steps from several poses in the DFT code, 5 runs (79 atoms): 1,374 to 3,145 s each on 8 vCPUs (AMD EPYC, Intel Xeon).", "r²SCAN+rVV10 relaxation, 9 runs (79 atoms): 1,283 to 2,982 s each on 8 vCPUs (AMD EPYC, Intel Xeon).", "r²SCAN+rVV10 single point (79 atoms): 1,303 s on 16 vCPUs (AMD EPYC).", "r²SCAN+rVV10 single point, 3 runs (79 atoms): 493 to 853 s each on 8 vCPUs (AMD EPYC, Intel Xeon).", "run in the DFT code that needed more memory, 3 runs: 329 to 454 s each on 8 vCPUs (AMD EPYC).", "rev-vdW-DF2 relaxation, 2 runs (79 atoms): 431 to 1,048 s each on 8 vCPUs (AMD EPYC, Intel Xeon).", "rev-vdW-DF2 single point, 2 runs (79 atoms): 174 to 207 s each on 8 vCPUs (AMD EPYC).", "vdW-DF2 relaxation, 2 runs (79 atoms): 491 to 1,469 s each on 16 vCPUs (AMD EPYC).", "vdW-DF2 single point, 2 runs (79 atoms): 69 to 117 s each on 16 vCPUs (AMD EPYC)."]}